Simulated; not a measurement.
{"material": "amorphous Ge₅Se₅₀Te₄₅", "nominal_atomic_percent": {"Ge": 5.0, "Se": 50.0, "Te": 45.0}, "how_its_cells_were_made": "A learned potential (a NEP) cooled 6 melts of about 100 atoms (starting temperature 1200 K) at 0.7 K/ps, under 0.3 GPa, and another, PET-MAD, annealed them. VASP, in r²SCAN+rVV10 without spin, then relaxed each glass's atoms and volume at 0 K. The melts were cooled under a load, which was chosen to bring six trial glasses near their measured densities. So fast a quench leaves more disorder than a real glass has, and the composition may really crystallise or unmix.", "cell": "Number 4 of 5. One cell's values scatter about the glass's.", "atoms_in_the_cell": {"Ge": 5, "Se": 50, "Te": 45}, "structure": {"method": "A learned potential's quench, last relaxed in r²SCAN+rVV10 by our DFT code.", "cubic_cell_side_angstrom": 15.002, "positions_angstrom": {"Ge": [[7.3, 13.25, 13.6], [6.84, 11.87, 1.33], [10.21, 2.23, 1.8], [4.44, 0.39, 7.64], [4.16, 2.84, 5.69]], "Se": [[8.17, 6.86, 5.32], [6.81, 0.44, 12.84], [9.15, 1.59, 5.1], [10.83, 7.72, 7.27], [2.01, 5.88, 6.14], [11.23, 9.84, 11.08], [14.47, 12.04, 7.07], [1.11, 6.88, 4.19], [5.46, 0.85, 5.5], [6.45, 8.15, 1.64], [8.08, 9.85, 1.59], [5.44, 11.96, 14.38], [8.23, 1.47, 2.9], [12.61, 1.97, 12.01], [10.15, 2.77, 14.55], [11.94, 13.26, 9.68], [13.43, 13.93, 13.94], [13.08, 0.88, 0.26], [2.94, 11.9, 1.46], [2.88, 10.27, 4.94], [1.53, 4.11, 10.74], [1.88, 11.33, 10.75], [13.47, 5.32, 6.85], [3.52, 2.56, 7.99], [10.48, 7.29, 0.45], [13.44, 1.92, 4.82], [8.49, 12.35, 11.76], [12.35, 4.86, 12.62], [2.89, 13.57, 7.49], [6.95, 8.12, 6.78], [10.29, 14.95, 9.6], [13.41, 11.31, 1.1], [0.36, 6.5, 7.69], [6.21, 14.69, 9.07], [1.07, 8.88, 14.56], [6.53, 1.26, 0.07], [5.79, 12.71, 3.3], [12.53, 11.76, 4.52], [10.89, 4.17, 3.05], [9.19, 12.94, 6.73], [11.69, 0.33, 2.13], [8.55, 13.36, 0.6], [5.05, 4.93, 5.09], [7.94, 4.68, 6.28], [13.41, 9.39, 4.84], [3.41, 0.06, 10.99], [2.38, 2.64, 4.15], [7.27, 3.22, 10.68], [11.34, 13.17, 13.18], [13.38, 9.75, 9.99]], "Te": [[1.31, 3.93, 1.3], [5.41, 5.04, 10.65], [14.68, 2.98, 6.77], [6.29, 9.29, 10.79], [9.06, 8.84, 8.45], [8.28, 9.96, 12.64], [1.09, 2.04, 13.72], [10.09, 4.72, 9.9], [12.16, 10.59, 13.44], [8.63, 5.2, 14.62], [3.29, 7.64, 11.65], [12.29, 7.44, 13.77], [1.69, 10.2, 8.49], [5.47, 4.3, 2.44], [6.57, 7.21, 14.26], [3.52, 8.07, 8.96], [3.6, 3.53, 12.17], [14.41, 5.9, 0.51], [3.46, 5.71, 1.2], [10.19, 3.91, 7.24], [0.25, 0.16, 2.25], [2.55, 0.06, 3.89], [6.12, 3.7, 14.47], [0.97, 14.99, 11.63], [9.0, 11.02, 5.04], [4.12, 12.52, 10.86], [12.76, 5.57, 10.22], [11.23, 11.39, 2.39], [1.4, 11.38, 14.46], [0.99, 14.75, 6.27], [13.41, 3.88, 2.92], [14.27, 8.68, 1.62], [1.45, 11.91, 3.57], [10.68, 14.63, 5.57], [0.9, 6.27, 11.94], [2.15, 14.98, 0.22], [3.07, 8.24, 3.35], [12.59, 10.5, 7.69], [10.25, 0.96, 12.02], [7.98, 6.96, 10.32], [6.26, 10.74, 4.91], [11.91, 8.04, 3.34], [14.09, 14.57, 9.05], [13.27, 2.32, 9.47], [7.62, 1.8, 8.59]]}}, "density": {"method": "The volume that VASP's r²SCAN+rVV10 gave after the learned potential's quench.", "known_error": "It was about 4% under the measured density in 32 chalcogenide glasses and films.", "g_per_cm3": 4.94}, "thermal_conductivity": {"method": "Calculated by the harmonic theory of Allen and Feldman, in r²SCAN+rVV10 without spin, by our plane-wave PAW DFT code. That relaxed the cell's atoms again at its volume, to 0.003 eV/Å, and found its force constants by perturbation theory, at 300 eV and Γ. They were interpolated to 4×4×4 wavevectors. The long-ranged forces of the Born charges are left out in this cell, where the filled and empty levels at that k-point, which may be a defect's, lie within 0.5 eV, and the levels there are smeared by 0.05 eV. A mode's diffusivity sums its couplings to the others by the heat flux, and we gave that sum's delta function a Gaussian's standard deviation of 0.29 meV, which is four spacings of the lower half of the modes. The modes have Bose–Einstein statistics, and the structure is frozen at every temperature. Anharmonicity, the long free paths of sound waves, any electrons' heat and a film's interfaces are left out.", "known_error": "It usually reads low, and it failed its check on changes. For about 35 chalcogenide glasses and films at room temperature, it gave a median of about 0.75 of the measured value, and 0.6 to 1.15 for eight in ten. Most bulk selenides read about 0.7, as did Ge₂Sb₂Te₅, the best-measured film, while one laboratory's films and two Te-rich glasses mostly read high. It followed the changes among bulk Ge–Ga–Se glasses, but among like tellurides it did worse than assuming none. Other temperatures are unchecked, and many such glasses soften or crystallise below 600 K.", "at_300_k_w_per_m_k": 0.132, "along_x_y_and_z_at_300_k_w_per_m_k": [0.121, 0.146, 0.128], "by_temperature_w_per_m_k": {"100 K": 0.125, "150 K": 0.129, "200 K": 0.13, "250 K": 0.131, "300 K": 0.132, "400 K": 0.132, "500 K": 0.132, "600 K": 0.132}}, "notes_on_the_results": {"remarks": ["One melt gave no relaxation. The relaxation stalled."]}, "run_times": ["r²SCAN+rVV10 relaxation, perturbation theory and Allen–Feldman sums in our DFT code (100 atoms): 3,449 s on 16 vCPUs (AMD EPYC)."]}